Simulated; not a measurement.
{"material": "amorphous Si₆₃Ca₃₇ oxynitride with 36% N", "family": "silicate glasses and oxynitrides", "design": {"base": "Si", "second": "Ca", "second_percent": 37, "third": null, "third_percent": 0, "fourth": null, "fourth_percent": 0, "nitrogen": 36}, "nominal_atomic_percent": {"Ca": 15.54, "N": 20.88, "O": 37.12, "Si": 26.46}, "method": "One cell of this glass, which learned potentials quenched from the melt and DFT then relaxed. One cell's values scatter about the glass's. Springs kept the hot anions from pairing. So fast a quench leaves more disorder than a real glass has, and the composition may really crystallise or unmix. VASP then calculated the cells in r²SCAN+rVV10 at one k-point, without spin. A cell counts as relaxed if no force is over 0.15 eV/Å. A learned potential proposes how the ions follow a strain or a field, and directions in which it slides are pinned. That can leave one cell's modulus a fifth too high. The moduli are Voigt's averages, an upper bound. Neighbours are counted within 1.32 times the cation's usual distance to its three nearest anions, and their means are over the cations. The mean bond length averages each kind of bond's median. The formation energy is from the elements' crystals and molecules, whose runs had their own cutoff and k-meshes, with no correction. The electrons' responses are plain r²SCAN's. The spectrum is of independent electrons on a finer mesh, with the empty bands raised by HSE06's shift. Tauc's line is fitted where α is 30,000 to 200,000 per cm, and no gap is given where it ends well below the cells' lowest transitions. The index is at 633 nm, from ε∞ in a finite field, with that spectrum's dispersion.", "check_against_measurements": {"summary": "Against measurements on dense films and bulk glasses of oxides and oxynitrides, this method's mean error, and its root-mean-square error in a change, were: density 1% low and 5% (45 cases); Young's modulus 18% low and 21% (29 cases); index 1% high and 3% (34 cases); dielectric constant κ 3% low and 37% (76 cases); Tauc gap 13% low and 23% (31 cases, and 1 with no value). Over amorphous materials of all sorts, they were 1% high and 2% for 50 bond lengths, and 1% high and 13% for 53 coordination numbers. No formation energy or thermal conductivity was compared.", "properties": {"density": {"bar": "met", "least_change_taken_as_resolved": "12%"}, "Young's modulus": {"bar": "missed, with an error in a change of 21% (23% among films), against a bar of 11% and 64% for predicting no change", "least_change_taken_as_resolved": "26%"}, "refractive index": {"bar": "missed, with an error in a change of 4.1% among films, against a bar of 3.5% and 19% for predicting no change", "least_change_taken_as_resolved": "7%"}, "dielectric constant κ": {"bar": "missed, with an error in a change of 37% (45% among films), against a bar of 15% and 90% for predicting no change", "least_change_taken_as_resolved": "57%"}, "Tauc gap": {"bar": "missed, with an error in a change of 23%, against a bar of 9% and 39% for predicting no change", "least_change_taken_as_resolved": "26%"}, "mean bond length": {"bar": "missed, with an error in a change of 2.7% among films, against a bar of 2% and 22% for predicting no change", "least_change_taken_as_resolved": "4%"}, "mean coordination number": {"bar": "missed, with an error in a change of 13% (15% among films), against a bar of 10% and 69% for predicting no change", "least_change_taken_as_resolved": "17%"}}}, "atoms_in_the_cell": {"Ca": 15, "N": 20, "O": 37, "Si": 26}, "density_g_per_cm3": 2.756, "youngs_modulus_gpa": 89.535, "mean_coordination": 4.61, "mean_bond_length_angstrom": 2.032, "formation_energy_ev_per_atom": -2.432, "static_dielectric_constant": 8.334, "refractive_index": 1.747, "tauc_gap_ev": 5.37, "bulk_modulus_gpa": 70.403, "shear_modulus_gpa": 34.756, "electronic_dielectric_constant": 2.985, "hse06_gap_between_levels_at_gamma_ev": 4.626, "failures": [], "structure_from_the_learned_potential": {"cubic_cell_side_angstrom": 10.999, "positions_angstrom": {"Ca": [[0.225, 10.609, 9.759], [8.525, 9.514, 1.465], [2.218, 6.713, 8.44], [0.511, 2.272, 5.255], [3.135, 0.412, 8.547], [9.884, 5.707, 6.879], [8.059, 8.733, 6.729], [9.706, 2.621, 1.247], [1.825, 7.892, 4.296], [10.135, 6.851, 10.992], [2.617, 1.626, 2.093], [1.474, 9.153, 1.351], [3.947, 4.17, 10.222], [8.104, 0.088, 8.918], [6.497, 5.584, 6.417]], "N": [[4.922, 0.625, 3.947], [8.278, 2.168, 7.892], [4.608, 0.967, 6.347], [7.44, 1.337, 5.303], [10.534, 8.239, 5.995], [8.414, 3.964, 5.614], [9.766, 0.977, 3.367], [5.513, 7.747, 6.51], [7.811, 7.294, 2.167], [7.92, 6.995, 10.525], [5.588, 7.85, 3.719], [8.215, 7.21, 4.945], [2.418, 0.032, 0.274], [1.48, 9.862, 7.487], [0.253, 4.522, 0.107], [3.59, 9.599, 5.28], [1.989, 4.41, 8.731], [4.956, 9.859, 1.677], [5.631, 7.603, 9.245], [6.356, 4.996, 9.114]], "O": [[4.924, 0.242, 10.234], [3.904, 9.287, 7.993], [0.267, 4.75, 5.101], [10.741, 10.892, 5.569], [9.481, 4.707, 3.114], [10.322, 3.858, 8.537], [6.559, 9.812, 8.051], [2.501, 7.509, 6.417], [6.349, 9.915, 5.323], [7.951, 6.734, 7.808], [9.813, 10.003, 7.941], [3.146, 7.959, 2.434], [9.982, 1.491, 9.918], [0.704, 2.771, 2.165], [10.492, 9.101, 0.31], [1.545, 1.961, 7.379], [5.961, 2.744, 10.44], [0.881, 9.953, 3.317], [6.066, 3.24, 6.636], [2.826, 3.702, 1.068], [5.305, 1.428, 1.482], [10.714, 6.99, 3.638], [0.094, 6.239, 9.0], [6.86, 5.282, 3.813], [7.429, 0.495, 0.06], [1.112, 5.283, 2.552], [6.774, 4.901, 0.819], [3.398, 3.595, 6.336], [3.433, 6.314, 10.294], [5.37, 7.233, 0.973], [3.938, 2.576, 8.394], [7.24, 0.181, 2.831], [7.828, 2.815, 3.097], [3.675, 8.808, 10.674], [9.428, 9.331, 3.725], [2.315, 1.151, 4.479], [8.467, 3.495, 10.358]], "Si": [[4.523, 7.435, 10.481], [3.572, 0.336, 4.971], [8.164, 1.3, 3.702], [7.051, 6.555, 9.155], [9.69, 7.917, 4.577], [4.709, 8.223, 2.287], [0.466, 4.681, 9.451], [10.927, 9.707, 6.77], [7.159, 6.951, 3.663], [9.289, 2.711, 9.095], [5.202, 8.699, 5.189], [6.02, 1.224, 0.007], [10.914, 5.332, 3.659], [7.695, 2.676, 6.429], [10.534, 10.581, 3.943], [2.444, 3.23, 7.695], [5.978, 0.5, 5.326], [8.136, 4.217, 3.965], [6.942, 4.087, 10.36], [2.781, 9.047, 6.773], [7.104, 6.533, 0.89], [1.29, 4.094, 1.38], [5.444, 8.658, 7.939], [3.926, 10.328, 0.253], [5.624, 0.196, 2.507], [4.613, 2.601, 6.856]]}}, "structure_relaxed_by_dft": {"cubic_cell_side_angstrom": 10.99, "positions_angstrom": {"Ca": [[0.232, 10.619, 9.753], [8.526, 9.521, 1.464], [2.213, 6.73, 8.451], [0.501, 2.259, 5.271], [3.126, 0.414, 8.556], [9.897, 5.732, 6.877], [8.063, 8.737, 6.719], [9.684, 2.589, 1.227], [1.834, 7.851, 4.295], [10.13, 6.847, 0.003], [2.601, 1.636, 2.1], [1.464, 9.148, 1.36], [3.944, 4.155, 10.229], [8.106, 0.081, 8.928], [6.51, 5.586, 6.404]], "N": [[4.923, 0.619, 3.946], [8.266, 2.157, 7.896], [4.609, 0.962, 6.347], [7.447, 1.328, 5.302], [10.513, 8.235, 5.997], [8.408, 3.963, 5.609], [9.763, 0.964, 3.349], [5.517, 7.743, 6.515], [7.816, 7.294, 2.164], [7.923, 6.982, 10.515], [5.58, 7.835, 3.713], [8.207, 7.192, 4.945], [2.411, 0.042, 0.264], [1.485, 9.864, 7.468], [0.234, 4.519, 0.096], [3.59, 9.584, 5.274], [1.983, 4.422, 8.721], [4.944, 9.851, 1.675], [5.636, 7.613, 9.252], [6.352, 4.998, 9.085]], "O": [[4.929, 0.229, 10.222], [3.902, 9.285, 7.994], [0.275, 4.746, 5.095], [10.722, 10.883, 5.566], [9.47, 4.704, 3.11], [10.308, 3.866, 8.512], [6.565, 9.815, 8.039], [2.494, 7.498, 6.42], [6.354, 9.895, 5.308], [7.948, 6.742, 7.797], [9.813, 10.004, 7.944], [3.136, 7.943, 2.431], [9.984, 1.507, 9.925], [0.686, 2.767, 2.154], [10.481, 9.103, 0.311], [1.538, 1.964, 7.375], [5.958, 2.739, 10.412], [0.886, 9.924, 3.328], [6.068, 3.232, 6.64], [2.807, 3.687, 1.053], [5.292, 1.427, 1.475], [10.705, 6.983, 3.64], [0.089, 6.25, 8.992], [6.857, 5.274, 3.802], [7.433, 0.508, 0.077], [1.101, 5.283, 2.529], [6.751, 4.901, 0.805], [3.404, 3.596, 6.336], [3.439, 6.299, 10.295], [5.366, 7.233, 0.976], [3.932, 2.571, 8.398], [7.235, 0.173, 2.829], [7.824, 2.803, 3.093], [3.659, 8.801, 10.669], [9.415, 9.316, 3.719], [2.312, 1.156, 4.483], [8.461, 3.5, 10.345]], "Si": [[4.52, 7.432, 10.477], [3.572, 0.336, 4.97], [8.163, 1.288, 3.7], [7.049, 6.554, 9.146], [9.677, 7.906, 4.575], [4.701, 8.214, 2.286], [0.456, 4.683, 9.436], [10.922, 9.702, 6.766], [7.156, 6.943, 3.656], [9.28, 2.717, 9.086], [5.199, 8.682, 5.185], [6.013, 1.228, 0.005], [10.907, 5.324, 3.648], [7.695, 2.671, 6.427], [10.524, 10.564, 3.938], [2.441, 3.237, 7.691], [5.983, 0.491, 5.324], [8.128, 4.205, 3.96], [6.934, 4.089, 10.335], [2.784, 9.045, 6.764], [7.106, 6.529, 0.892], [1.271, 4.09, 1.364], [5.445, 8.658, 7.942], [3.919, 10.324, 0.255], [5.618, 0.196, 2.505], [4.615, 2.592, 6.856]]}}, "run_times": ["melt and quench on the learned potential PET-MAD-S 1.6 (with VASP's single points, to correct its pressure), 6 runs (95 to 102 atoms): 3,081 to 8,652 s each on 4 vCPUs (AMD EPYC, Intel Xeon).", "r²SCAN+rVV10 relaxation in VASP, 6 runs (95 to 102 atoms): 320 to 421 s each on 16 vCPUs (AMD EPYC, Intel Xeon).", "r²SCAN response to a field in VASP, 4 runs (95 to 102 atoms): 1,137 to 1,888 s each on 16 vCPUs (AMD EPYC, Intel Xeon).", "r²SCAN response to a field in VASP (again, by damped steps, as the Born charges had missed their sum rule) (98 atoms): 3,198 s on 16 vCPUs (AMD EPYC).", "r²SCAN+rVV10 force constants in VASP, 4 runs (95 to 102 atoms): 438 to 799 s each on 16 vCPUs (AMD EPYC, Intel Xeon).", "r²SCAN+rVV10 elastic constants in VASP, 5 runs (95 to 102 atoms): 666 to 1,444 s each on 16 vCPUs (AMD EPYC, Intel Xeon).", "HSE06 levels in VASP, 4 runs (95 to 102 atoms): 167 to 215 s each on 16 vCPUs (AMD EPYC).", "r²SCAN optical spectrum in VASP, 4 runs (95 to 102 atoms): 644 to 986 s each on 16 vCPUs (AMD EPYC).", "r²SCAN+rVV10 elastic constants in VASP, with no result: 803 s on 16 vCPUs (AMD EPYC)."]}